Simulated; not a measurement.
{"property": "hyperfine couplings of a paramagnetic defect, as ESR and ENDOR would see them", "host": "rutile GeO₂", "formula": "GeO2", "defect": "Ru on a site of Ge", "symbol": "Ru_Ge", "charge": 1, "spin_S": "3/2", "method": "Every coupling is calculated by DFT, and not measured, in the plane-wave PAW program VASP 6.6.1 (a patched build), with the tensors as in Szász, Hornos, Marsman and Gali (Phys. Rev. B 88, 075202). Each is under its method's name: the screened hybrid HSE06; DD-PBE0, an unscreened hybrid with a share of 1/ε∞ = 0.249 of exact exchange (with ε∞ from r²SCAN in our DFT code); the meta-GGA r²SCAN; or the GGA PBEsol. With less exact exchange a trapped carrier tends to spread further. The cell has 144 sites, on r²SCAN's lattice from our DFT code, with the Γ point alone, a cutoff of 400 eV and the PAW files Ge_d_GW, O and Ru_sv_GW. The starting structure and the spin came from an earlier search over sites, shapes and spins, in r²SCAN and HSE06 in our DFT code. HSE06 relaxed it at that spin, aiming at forces under 0.05 eV/Å. Each method was then made self-consistent at that one structure and spin, from HSE06's orbitals. The contact term includes VASP's perturbative term for the core's polarisation at O and Ru, which VASP finds with a GGA's potential in every method. It leaves out the frozen core's polarisation at Ge. No zero-field splitting is given, since this method can't give one for spins on heavier atoms or on separate anions. The calculation is scalar-relativistic, with no spin–orbit coupling, and so has no g shift and no orbital term. It has no vibrations either. Nuclear spins, moments and abundances are from EasySpin's table, after Stone (IAEA INDC(NDS)-0658 and 0650).", "lab_check": "For transition-metal guests' own nuclei, the method missed its check against 28 measured couplings: HSE06's median error in a coupling's size was 39%, with 8 within 30%. DD-PBE0's was 39%, r²SCAN's 51% and PBEsol's 48%. Even the 16 d³ and d⁵ ions of V to Fe, which have little orbital moment, were all too small in size in HSE06, by 30 to 57%. The 5 d⁷ and d⁸ ions of Co, Ni and Cu, whose orbital term is left out, were all too large, by 15 to 216%. For nuclei other than transition-metal guests' own, the method passed its check against 73 measured couplings of 45 centres: HSE06's median error in a coupling's size was 7%, with 65 within 30%. DD-PBE0's was 7%, r²SCAN's 10% and PBEsol's 19%. HSE06's median error in 16 measured quadrupole couplings' sizes was 8%, and 58 of 71 centres had the point group of their source's model. Signs weren't checked, and many of the measured values were read from abstracts or from others' tables. Another 8 measured centres have no finished calculation.", "known_error": "In tests in HSE06 on a few centres, the largest coupling of the atom with the most spin changed by up to 7% in a cell twice as large (5 centres, in SiC, AlN, Si₃N₄ and HfO₂), by up to 3% with a higher cutoff and finer grids (9 centres), and by under 1% when relaxed further (10). In the first two of those tests, weaker couplings changed by up to 11% and 6%. All of those were at the Γ point. For five more centres in smaller cells of InGaZnO₄, In₂O₃ and ZnO, three of them at a mean-value point, the higher cutoff and finer grids changed none by over 4%. In narrower gaps the spin reaches further, and the errors are larger: for Se⁺ in Si, in PBEsol, 512 sites on a mesh changed the nearest Si's coupling by about 20%, and a weaker one by over a factor of two. Each PAW file was tested on a few small radicals or free ions, against all-electron X2C in PySCF in the same functional, with the coupling's operator by our own code. Each isotope below has VASP's error in a for the worst test with s-like spin, and for the worst with pure p or d spin, whose a comes from polarisation alone, where there was such a test. Those errors are percentages of the all-electron HSE06 value, and a positive one lies on the side away from zero. With p or d spin, much of r²SCAN's and PBEsol's difference from HSE06 in a is this error in the core's treatment, so b and the atoms' spins compare the functionals more fairly. The field gradients weren't tested in that way. Quadrupole couplings of B, Zn, Ga, Ge and In may be somewhat off. Searching 47 defects again, with three times the random moves, found a state that was over 0.1 eV lower at 5 of their 154 stable charges (3%), all in oxides.", "definitions": "Couplings are for H = S·A·I, with the state's whole spin S, and include the sign of the isotope's magnetic moment. The isotropic part a is the contact term. The axial part b is half of the dipolar principal value of largest size, so an axial tensor has a + 2b along its axis and a − b across it. At g = 2, 28.0 MHz splits a line by 1 mT. Vzz is the electric field gradient's principal value of largest size, and η is |Vxx − Vyy|/|Vzz|. In the methods other than HSE06, b and Vzz are from the principal values whose axes lie nearest to HSE06's. An atom's spin is the net spin, in electrons, of all the space that is nearer to it than to any other atom, so a vacancy's is shared among its neighbours. The parts by angular momentum are those within its PAW sphere, which misses much of a diffuse orbital and can take in some of a neighbour's. Places are in Å from the defect's middle. They and the axes are in the Cartesian frame of the primitive cell below. A small v is a vacancy.", "notes": ["Another state, with S = 1/2, was relaxed too, and in HSE06 lies 0.14 eV above this one.", "In PBEsol a level is partly filled, or a filled one lies above an empty one, so there the state isn't a gapped ground state at this spin.", "Spin lies in the d shell of Ru. Except in high-spin d⁵ and octahedral d³, the missing orbital term can change its couplings by up to a factor of three, or even their sign.", "The quadrupole coupling of Ru may be somewhat off, through its PAW file."], "structure_in_HSE06": {"in_words": "One Ru lies on a 6-fold site of Ge, with 6 O at 1.91 to 1.94 Å.", "atoms_as_element_x_y_z_spin": ["Ru 0.00 0.00 0.00 2.10", "O -0.86 -0.86 1.47 0.14", "O -0.86 -0.86 -1.47 0.14", "O 0.86 0.86 1.47 0.14", "O 0.86 0.86 -1.47 0.14", "O 1.37 -1.37 0.00 0.09", "O -1.37 1.37 0.00 0.09"]}, "spin_on_all_atoms_by_element": {"HSE06": {"Ge": 0.04, "O": 0.86, "Ru": 2.1}, "DD-PBE0": {"Ge": 0.04, "O": 0.86, "Ru": 2.1}, "r²SCAN": {"Ge": 0.04, "O": 0.97, "Ru": 1.99}, "PBEsol": {"Ge": 0.05, "O": 1.14, "Ru": 1.81}}, "isotopes": {"¹⁰¹Ru": {"I": "5/2", "γ/2π_MHz/T": -2.195, "Q_barn": 0.46, "natural_abundance_percent": 17.06, "tests_on_radicals": {"with pure d spin": {"all_electron_a_in_HSE06_MHz": 149, "VASP's_error_percent": {"HSE06": 1, "r²SCAN": 4, "PBEsol": 0}}}}, "¹⁷O": {"I": "5/2", "γ/2π_MHz/T": -5.774, "Q_barn": -0.0256, "natural_abundance_percent": 0.038, "tests_on_radicals": {"with s-like spin": {"all_electron_a_in_HSE06_MHz": -275, "VASP's_error_percent": {"HSE06": 3, "r²SCAN": 15, "PBEsol": 6}}, "with pure p spin": {"all_electron_a_in_HSE06_MHz": -58.8, "VASP's_error_percent": {"HSE06": 5, "r²SCAN": 69, "PBEsol": 19}}, "VASP's_error_in_b_in_HSE06_percent": 2}}, "⁷³Ge": {"I": "9/2", "γ/2π_MHz/T": -1.49, "Q_barn": -0.19, "natural_abundance_percent": 7.73, "tests_on_radicals": {"with s-like spin": {"all_electron_a_in_HSE06_MHz": -209, "VASP's_error_percent": {"HSE06": -3, "r²SCAN": -4, "PBEsol": 0}}, "with pure p spin": {"all_electron_a_in_HSE06_MHz": -60.2, "VASP's_error_percent": {"HSE06": -12, "r²SCAN": -18, "PBEsol": 1}}, "VASP's_error_in_b_in_HSE06_percent": -1}}}, "about_the_shells": "No symmetry was imposed on the runs. The approximate point group has those of the crystal's operations that keep the nearby atoms within 0.07 Å (0.2 Å in a flexible network, if its bonds match), and the main spins and their couplings within 15%, in HSE06 or on a mesh if one was run. Spins and tensors are averaged over it, since the supercell and its k-point often have less symmetry than the defect. Where they split like nuclei by more than that, the group found is too low. A shell is the nuclei of one element that lie about as far from the defect's middle and whose principal values match within about 5% of the largest, by symmetry or by chance. Its values are their mean, and its place, neighbours and axis are those of one of them. Only the defect's own atoms, those with the most spin and the most strongly coupled are given, and none that lies nearly as close to the defect's image in the next cell. The values are for one frozen structure, whose spin can be gathered on fewer atoms than ESR finds. A real centre that hops or tunnels between like distortions shows their average, and one on another of the host's sites may differ.", "approximate_point_group": "D2h", "shells": [{"nucleus": "¹⁰¹Ru", "count": 1, "role": "the defect's own and the one with the most spin in HSE06", "place_Å": "0.00 0.00 0.00", "neighbours": "6 O at 1.91 to 1.94 Å", "spin_on_each_atom": {"HSE06": 2.1, "DD-PBE0": 2.102, "r²SCAN": 1.992, "PBEsol": 1.81}, "spin_in_its_sphere_in_HSE06": {"s": 0.01, "p": 0.007, "d": 2.075}, "isotropic_a_MHz": {"HSE06": 64.5, "DD-PBE0": 67.0, "r²SCAN": 60.5, "PBEsol": 38.6}, "core's_part_of_a_in_HSE06_MHz": 20.6, "axial_b_MHz": {"HSE06": -1.89, "DD-PBE0": -1.89, "r²SCAN": -1.51, "PBEsol": -1.52}, "principal_values_in_HSE06_MHz": [66.8, 65.9, 60.7], "axis_of_b_in_HSE06": "0.71 0.71 0.00", "quadrupole_coupling_eQVzz/h_MHz": {"HSE06": 59.7, "DD-PBE0": 59.6, "r²SCAN": 55.2, "PBEsol": 44.6}, "η_in_HSE06": 0.54}, {"nucleus": "¹⁷O", "count": 4, "place_Å": "-0.86 -0.86 1.47", "from_the_nearest_atom_with_the_most_spin_Å": 1.91, "neighbours": "2 Ge at 1.90 to 1.95 Å and 1 Ru at 1.91 Å", "spin_on_each_atom": {"HSE06": 0.143, "DD-PBE0": 0.143, "r²SCAN": 0.153, "PBEsol": 0.165}, "spin_in_its_sphere_in_HSE06": {"s": 0.002, "p": 0.103}, "isotropic_a_MHz": {"HSE06": -3.74, "DD-PBE0": -3.71, "r²SCAN": -6.87, "PBEsol": -2.11}, "core's_part_of_a_in_HSE06_MHz": 6.04, "axial_b_MHz": {"HSE06": -6.31, "DD-PBE0": -6.29, "r²SCAN": -6.25, "PBEsol": -6.39}, "principal_values_in_HSE06_MHz": [-16.4, 5.32, -0.2], "axis_of_b_in_HSE06": "-0.71 0.71 0.00", "quadrupole_coupling_eQVzz/h_MHz": {"HSE06": 6.36, "DD-PBE0": 6.35, "r²SCAN": 6.16, "PBEsol": 5.96}, "η_in_HSE06": 0.13}, {"nucleus": "¹⁷O", "count": 2, "place_Å": "-1.37 1.37 0.00", "from_the_nearest_atom_with_the_most_spin_Å": 1.94, "neighbours": "2 Ge at 1.89 Å and 1 Ru at 1.94 Å", "spin_on_each_atom": {"HSE06": 0.086, "DD-PBE0": 0.086, "r²SCAN": 0.095, "PBEsol": 0.103}, "spin_in_its_sphere_in_HSE06": {"s": 0.001, "p": 0.059}, "isotropic_a_MHz": {"HSE06": -1.07, "DD-PBE0": -1.04, "r²SCAN": -3.42, "PBEsol": -0.04}, "core's_part_of_a_in_HSE06_MHz": 3.49, "axial_b_MHz": {"HSE06": -3.99, "DD-PBE0": -3.98, "r²SCAN": -4.13, "PBEsol": -4.22}, "principal_values_in_HSE06_MHz": [-9.04, 4.49, 1.36], "axis_of_b_in_HSE06": "0.71 0.71 0.00", "quadrupole_coupling_eQVzz/h_MHz": {"HSE06": 7.23, "DD-PBE0": 7.22, "r²SCAN": 6.96, "PBEsol": 6.8}, "η_in_HSE06": 0.28}, {"nucleus": "⁷³Ge", "count": 2, "place_Å": "0.00 0.00 -2.93", "from_the_nearest_atom_with_the_most_spin_Å": 2.93, "neighbours": "6 O at 1.85 to 1.91 Å", "spin_on_each_atom": {"HSE06": 0.011, "DD-PBE0": 0.011, "r²SCAN": 0.012, "PBEsol": 0.014}, "spin_in_its_sphere_in_HSE06": {"s": 0.007, "p": 0.007, "d": 0.001}, "isotropic_a_MHz": {"HSE06": -7.19, "DD-PBE0": -7.21, "r²SCAN": -8.07, "PBEsol": -8.64}, "axial_b_MHz": {"HSE06": -0.4, "DD-PBE0": -0.4, "r²SCAN": -0.4, "PBEsol": -0.4}, "principal_values_in_HSE06_MHz": [-8.0, -6.8, -6.79], "axis_of_b_in_HSE06": "0.00 0.00 1.00", "quadrupole_coupling_eQVzz/h_MHz": {"HSE06": 13.7, "DD-PBE0": 13.7, "r²SCAN": 12.7, "PBEsol": 12.8}, "η_in_HSE06": 0.71}, {"nucleus": "¹⁷O", "count": 4, "place_Å": "-1.35 1.35 -2.87", "from_the_nearest_atom_with_the_most_spin_Å": 3.45, "neighbours": "3 Ge at 1.88 to 1.91 Å", "spin_on_each_atom": {"HSE06": 0.012, "DD-PBE0": 0.012, "r²SCAN": 0.015, "PBEsol": 0.019}, "spin_in_its_sphere_in_HSE06": {"s": 0.001, "p": 0.011}, "isotropic_a_MHz": {"HSE06": -2.49, "DD-PBE0": -2.49, "r²SCAN": -3.01, "PBEsol": -3.04}, "core's_part_of_a_in_HSE06_MHz": 0.56, "axial_b_MHz": {"HSE06": -0.62, "DD-PBE0": -0.62, "r²SCAN": -0.72, "PBEsol": -0.8}, "principal_values_in_HSE06_MHz": [-3.72, -1.91, -1.82], "axis_of_b_in_HSE06": "0.61 -0.61 0.50", "quadrupole_coupling_eQVzz/h_MHz": {"HSE06": 8.16, "DD-PBE0": 8.15, "r²SCAN": 8.0, "PBEsol": 7.95}, "η_in_HSE06": 0.14}, {"nucleus": "¹⁷O", "count": 8, "place_Å": "3.55 -0.85 1.43", "from_the_nearest_atom_with_the_most_spin_Å": 3.92, "neighbours": "3 Ge at 1.88 to 1.91 Å", "spin_on_each_atom": {"HSE06": 0.004, "DD-PBE0": 0.004, "r²SCAN": 0.005, "PBEsol": 0.006}, "spin_in_its_sphere_in_HSE06": {"p": 0.003}, "isotropic_a_MHz": {"HSE06": -0.47, "DD-PBE0": -0.47, "r²SCAN": -0.6, "PBEsol": -0.58}, "core's_part_of_a_in_HSE06_MHz": 0.18, "axial_b_MHz": {"HSE06": -0.38, "DD-PBE0": -0.38, "r²SCAN": -0.42, "PBEsol": -0.46}, "principal_values_in_HSE06_MHz": [-1.22, -0.11, -0.07], "axis_of_b_in_HSE06": "0.94 -0.13 0.32", "quadrupole_coupling_eQVzz/h_MHz": {"HSE06": 8.0, "DD-PBE0": 7.99, "r²SCAN": 7.81, "PBEsol": 7.75}, "η_in_HSE06": 0.11}, {"nucleus": "¹⁷O", "count": 8, "place_Å": "-3.06 -1.35 -2.87", "from_the_nearest_atom_with_the_most_spin_Å": 4.41, "neighbours": "3 Ge at 1.87 to 1.92 Å", "spin_on_each_atom": {"HSE06": 0.003, "DD-PBE0": 0.003, "r²SCAN": 0.004, "PBEsol": 0.006}, "spin_in_its_sphere_in_HSE06": {"p": 0.003}, "isotropic_a_MHz": {"HSE06": -0.29, "DD-PBE0": -0.29, "r²SCAN": -0.4, "PBEsol": -0.35}, "core's_part_of_a_in_HSE06_MHz": 0.14, "axial_b_MHz": {"HSE06": -0.28, "DD-PBE0": -0.28, "r²SCAN": -0.36, "PBEsol": -0.44}, "principal_values_in_HSE06_MHz": [-0.85, -0.04, 0.02], "axis_of_b_in_HSE06": "0.68 0.34 0.65", "quadrupole_coupling_eQVzz/h_MHz": {"HSE06": 7.97, "DD-PBE0": 7.96, "r²SCAN": 7.77, "PBEsol": 7.69}, "η_in_HSE06": 0.06}, {"nucleus": "⁷³Ge", "count": 4, "place_Å": "2.24 2.24 -1.44", "from_the_nearest_atom_with_the_most_spin_Å": 3.48, "neighbours": "6 O at 1.87 to 1.95 Å", "spin_on_each_atom": {"HSE06": 0.002, "DD-PBE0": 0.002, "r²SCAN": 0.002, "PBEsol": 0.003}, "spin_in_its_sphere_in_HSE06": {"p": 0.001, "d": 0.001}, "isotropic_a_MHz": {"HSE06": -0.49, "DD-PBE0": -0.49, "r²SCAN": -0.6, "PBEsol": -0.75}, "axial_b_MHz": {"HSE06": -0.12, "DD-PBE0": -0.12, "r²SCAN": -0.12, "PBEsol": -0.11}, "principal_values_in_HSE06_MHz": [-0.72, -0.38, -0.36], "axis_of_b_in_HSE06": "0.68 0.68 -0.27", "quadrupole_coupling_eQVzz/h_MHz": {"HSE06": 19.8, "DD-PBE0": 19.8, "r²SCAN": 18.2, "PBEsol": 17.5}, "η_in_HSE06": 0.91}], "agreement_between_methods": {"about": "Each is against HSE06. The overlap is 1 − Σ|s − s′|/Σ(|s| + |s′|) over all atoms, and is 1 where their spins are the same. The counts and the mean are over the shells above that have a principal value of 5 MHz or more in HSE06, and the mean is of the changes' sizes, in the principal value whose axis lies nearest to that of HSE06's largest. DD-PBE0 has nearly HSE06's share of exact exchange in this host, so their agreement is little test.", "DD-PBE0": {"overlap_of_the_atoms'_spins": 1.0, "shells_with_the_same_sign_of_a": "4 of 4", "same_strongest_shell": true, "mean_change_in_the_largest_principal_value_percent": 1}, "r²SCAN": {"overlap_of_the_atoms'_spins": 0.96, "shells_with_the_same_sign_of_a": "4 of 4", "same_strongest_shell": true, "mean_change_in_the_largest_principal_value_percent": 16}, "PBEsol": {"overlap_of_the_atoms'_spins": 0.9, "shells_with_the_same_sign_of_a": "4 of 4", "same_strongest_shell": true, "mean_change_in_the_largest_principal_value_percent": 19}}, "host_crystal": {"space_group": "P4_2/mnm", "primitive_cell_Å": ["0.0000 0.0000 2.8701", "4.4116 0.0000 0.0000", "0.0000 4.4116 0.0000"], "supercell_matrix": [[3, 0, 2], [-3, 2, 0], [-3, 0, 2]], "nearest_image_Å": 12.3}, "run_times": ["a rough start in PBEsol or PBEsol+U, an HSE06 relaxation, and the couplings in HSE06 and then in the three other methods, in VASP (144 atoms): 7,076 s on 16 vCPUs (AMD EPYC).", "a rough start in PBEsol or PBEsol+U and an HSE06 relaxation of the other state, in VASP (144 atoms): 2,350 s on 16 vCPUs (AMD EPYC)."]}